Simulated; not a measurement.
{"formula": "LaCoN", "space_group": "P4_2/mmc", "property": "magnetic ordering temperature, exchange couplings and magnons", "method": {"name": "r²SCAN linear response, with a classical Monte Carlo", "program": "The DFT code and UppASD 6.0.2"}, "notes": ["The spins are turned slightly, with all the electrons free to relax, and the energy is mapped on E = −Σ J e·e over pairs of unit vectors, so a positive J favours parallel spins.", "The model leaves out anisotropy, which can hold a collinear order against a small gain.", "The Curie–Weiss temperature is much rougher than an ordering temperature, and can have the wrong sign where couplings compete.", "A coupling's neighbours are the number of such pairs that an atom of its first site has, on average.", "The remaining notes are on the crystal's structure and ground state.", "r²SCAN can give a metal moments that are too large, or that the real one lacks, and can choose the wrong order.", "r²SCAN puts the magnetic metals Cr, Fe and Co too low in energy beside many of their compounds, so this crystal's energy above the hull may be too high."], "caution": "Some of these results are doubtful; see the notes after them.", "structure": {"cell": {"a": 3.656, "c": 7.468}, "sites": [["La", "2e", 0, 0, 0.25], ["Co", "2b", 0.5, 0.5, 0], ["N", "2c", 0, 0.5, 0]], "relaxed_in": "r²SCAN", "starting_structure": "a calculated one from the Alexandria database"}, "values": {"neel_temperature_K": null, "mean_field_temperature_K": null, "curie_weiss_temperature_K": 724, "model_keeps_the_order": false, "magnon_bandwidth_meV": null, "mean_spins_with_what_they_induce_μB": {"Co": 1.18}, "chief_couplings": [{"pair": "Co–Co", "distance_Å": 3.66, "neighbours": 2, "spins": "parallel", "J_meV": 89.2}, {"pair": "Co–Co", "distance_Å": 3.66, "neighbours": 2, "spins": "parallel", "J_meV": 24.9}, {"pair": "Co–Co", "distance_Å": 3.73, "neighbours": 1, "spins": "parallel", "J_meV": 8.9}, {"pair": "Co–Co", "distance_Å": 3.73, "neighbours": 1, "spins": "opposed", "J_meV": -0.5}, {"pair": "Co–Co", "distance_Å": 5.17, "neighbours": 4, "spins": "parallel", "J_meV": -4.2}, {"pair": "Co–Co", "distance_Å": 5.23, "neighbours": 4, "spins": "opposed", "J_meV": -1.3}, {"pair": "Co–Co", "distance_Å": 5.23, "neighbours": 4, "spins": "parallel", "J_meV": 0.8}, {"pair": "Co–Co", "distance_Å": 6.38, "neighbours": 4, "spins": "opposed", "J_meV": -1.5}, {"pair": "Co–Co", "distance_Å": 6.38, "neighbours": 4, "spins": "parallel", "J_meV": 0.8}, {"pair": "Co–Co", "distance_Å": 7.31, "neighbours": 2, "spins": "parallel", "J_meV": -27.8}, {"pair": "Co–Co", "distance_Å": 7.31, "neighbours": 2, "spins": "parallel", "J_meV": 2.8}]}, "ground_state": {"method": "r²SCAN", "program": "dft", "energy_above_hull_meV_per_atom": 172, "magnetic_order": "antiferromagnetic"}, "notes_on_the_results": {"notes": ["In this calculation it is a metal. The moments on La (0.28 μB) and N (0.15 μB) count as induced, and not as spins. Induced moments are by Hirshfeld's partitioning.", "All of one atom's couplings add up to: Co +215 meV. In such a sum each counts as positive where it favours this order. The model fades them out between 12 and 24 Å, and each sum is of the faded ones, though the chief couplings are given whole. Pairs that the crystal's symmetry relates have different couplings in this order, which no Heisenberg model on a rigid lattice would give. One cause may be that the order strains the cell, so that the pairs' lengths differ from those listed by up to 0.04 Å. The couplings are therefore averaged for all but the magnons, and then add up to: Co +185 meV. In the model, parallel spins lie 1.2 meV per spin below this order, with the structure held.", "Cooled in UppASD, the model ends in a spiral or canted state, 2.0 meV per spin below this order. That gain is 2.2% of the cooled state's energy. In that state the Co–Co pairs at 3.73 Å that are opposed in this order have a mean cosine of +0.59, and the Co–Co pairs at 8.21 Å that are opposed in this order have a mean cosine of +0.59.", "In a classical Monte Carlo (UppASD) the cooled state orders at 322 K, against 730 K in mean field. Since that state isn't the collinear order that was calculated, neither of its temperatures is given as a value. Moments this small change their size as they turn, which the model leaves out, so the temperatures may be wrong by a factor of two or more.", "The response is on a k-mesh of 648 points, with a smearing of 0.1 eV.", "A metal's distant couplings converge slowly. In our test on 142 metals of up to 16 atoms, by the force theorem, a k-mesh 1.5 times as fine, with the couplings faded out by 36 Å, changed the mean-field temperature by a median 1%. It changed those stiffnesses and magnon speeds that we would give as values by a median 3%, and one in ten by over 14%, and it reversed the order's stability against small turns in 9 of the metals.", "The remaining notes are on the crystal's structure and ground state.", "In its magnetic order, a distortion shifts atoms by up to 0.02 Å, which is averaged out in the structure that is given."]}, "run_times": {"this_property": ["r²SCAN single point (12 atoms, 72 k-points, spin-polarised, light settings): 7 s on 4 vCPUs (AMD EPYC).", "r²SCAN single point with exchange couplings (12 atoms, 648 k-points, spin-polarised): 16 min on 16 vCPUs (Intel Xeon).", "UppASD, classical Heisenberg Monte Carlo temperature scan with the model's ground state and spin waves (4 spins and 2,360 couplings per cell, supercells of some thousands of spins): 24 min on 2 vCPUs (AMD EPYC).", "Together these used 5.1 vCPU-hours."]}}